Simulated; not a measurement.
{"formula": "C4H9NO2S", "space_group": "P-1", "property": "band gap", "method": {"name": "HSE06, without phonons or spin–orbit coupling, but for the values that name the coupling", "program": "dft", "known_error": "In our tests on crystals of molecules or rare-gas atoms, HSE06's gap was 2 to 4.6 eV narrower than our G₀W₀'s and 3.8 narrower than one measured band gap, though 0.3 above one edge of absorption."}, "notes": ["Coordinates of k are in the reciprocal axes of the conventional cell."], "structure": {"cell": {"a": 5.105, "b": 5.46, "c": 11.16, "alpha": 103.32, "beta": 92.36, "gamma": 107.48}, "sites": [["C", "2i", 0.123, 0.1503, 0.1316], ["C", "2i", 0.1437, 0.9043, 0.1697], ["C", "2i", 0.1579, 0.7486, 0.3695], ["C", "2i", 0.2336, 0.9797, 0.3092], ["H", "2i", 0.0572, 0.2513, 0.8546], ["H", "2i", 0.1391, 0.1265, 0.3544], ["H", "2i", 0.2245, 0.5842, 0.3212], ["H", "2i", 0.2591, 0.8128, 0.4645], ["H", "2i", 0.2916, 0.5236, 0.7346], ["H", "2i", 0.2919, 0.7742, 0.0054], ["H", "2i", 0.3434, 0.6144, 0.1107], ["H", "2i", 0.458, 0.0776, 0.3256], ["H", "2i", 0.4557, 0.0649, 0.8781], ["O", "2i", 0.1089, 0.813, 0.8679], ["O", "2i", 0.342, 0.3033, 0.1082], ["N", "2i", 0.3455, 0.8009, 0.099], ["S", "2i", 0.2089, 0.3766, 0.6168]], "relaxed_in": "r²SCAN+rVV10", "starting_structure": "a measured one from the Crystallography Open Database"}, "values": {"band_gap_eV": 5.63, "gap_type": "indirect", "valence_top_at": "zone-boundary point k = (0.5, −0.5, 0.5)", "conduction_bottom_at": "zone-boundary point k = (0, 0.5, 0)", "least_direct_gap_eV": 5.77, "least_direct_gap_at": "zone-boundary point k = (0.5, −0.5, 0)", "band_gap_with_spin_orbit_eV": 5.63}, "ground_state": {"method": "r²SCAN+rVV10", "program": "dft", "energy_above_hull_meV_per_atom": 102, "band_gap_eV": 4.61, "magnetic_order": "none"}, "notes_on_the_results": {"notes": ["Spin–orbit coupling doesn't change the gap in r²SCAN on this structure, and so is taken not to change HSE06's.", "The remaining notes are on the crystal's structure and ground state.", "Its volume ends 5% smaller than in the measured structure from which it began. The calculation leaves out thermal and zero-point expansion."]}, "run_times": {"this_property": ["HSE06 single point with band energies (34 atoms, 24 k-points, bands at 5 k-points): 16 s on 16 vCPUs (AMD EPYC).", "r²SCAN single point, 2 runs (34 atoms): 6 s (32 k-points) and 12 s (144 k-points) on 16 vCPUs (AMD EPYC).", "r²SCAN single point with band energies, 2 runs (34 atoms, 32 k-points): 9 s (bands at 51 k-points) and 11 s (bands at 130 k-points) on 16 vCPUs.", "r²SCAN+SOC single point with band energies (34 atoms, 32 k-points, with a search for the band edges over many further k-points): 19 s on 16 vCPUs (AMD EPYC).", "Together these used 19 vCPU-minutes.", "Of these, the runs added for a study of the band edges with spin–orbit coupling (methods run: r²SCAN, r²SCAN+SOC) used 15 vCPU-minutes.", "A calculation may also rest on runs that weren't added for it."]}}